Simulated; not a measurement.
{"formula": "BaGaAl", "space_group": "Cm", "property": "electric field gradients and quadrupole couplings", "method": {"name": "r²SCAN", "program": "dft", "known_error": "In our tests on 74 crystals, 83 quadrupole couplings of various elements lay typically 10% from the measured ones, and within 25% four times in five, though small ones can be far off."}, "notes": ["The gradients are for atoms at rest. Vzz is the tensor's principal value of largest size. A coupling is the size of eQVzz/h, for the isotope's tabulated quadrupole moment Q (Stone, IAEA, INDC(NDS)-0833, 2021). A site's number counts its element's sites in the structure's order."], "caution": "Some of these results are doubtful; see the notes after them.", "structure": {"cell": {"a": 11.812, "b": 4.387, "c": 8.013, "beta": 125.86}, "sites": [["Ba", "2a", 0, 0, 0], ["Ba", "2a", 0.1216, 0, 0.6733], ["Ga", "2a", 0.3472, 0, 0.511], ["Ga", "2a", 0.4302, 0, 0.2669], ["Al", "2a", 0.6978, 0, 0.4118], ["Al", "2a", 0.7833, 0, 0.1701]], "relaxed_in": "r²SCAN", "starting_structure": "a calculated one from the Alexandria database"}, "values": {"sites": {"Ba1": {"Vzz_1e21_V_per_m2": 8.1, "asymmetry": 0.05, "isotope": "137Ba", "quadrupole_coupling_size_MHz": 46.2, "highest_NQR_line_MHz": 23.1}, "Ba2": {"Vzz_1e21_V_per_m2": 8.57, "asymmetry": 0.15, "isotope": "137Ba", "quadrupole_coupling_size_MHz": 48.9, "highest_NQR_line_MHz": 24.5}, "Ga1": {"Vzz_1e21_V_per_m2": -4.89, "asymmetry": 0.7, "isotope": "69Ga", "quadrupole_coupling_size_MHz": 20.2, "highest_NQR_line_MHz": 10.9}, "Ga2": {"Vzz_1e21_V_per_m2": 3.23, "asymmetry": 0.79, "isotope": "69Ga", "quadrupole_coupling_size_MHz": 13.3, "highest_NQR_line_MHz": 7.33}, "Al1": {"Vzz_1e21_V_per_m2": 0.95, "asymmetry": 0.65, "Vzz_axis": "at 63° to its shortest bond (to Ga)", "isotope": "27Al", "quadrupole_coupling_size_MHz": 3.37, "highest_NQR_line_MHz": 0.945}, "Al2": {"Vzz_1e21_V_per_m2": -1.85, "asymmetry": 0.31, "Vzz_axis": "at 59° to its shortest bond (to Ga)", "isotope": "27Al", "quadrupole_coupling_size_MHz": 6.57, "highest_NQR_line_MHz": 1.94}}}, "ground_state": {"method": "r²SCAN", "program": "dft", "energy_above_hull_meV_per_atom": 29, "magnetic_order": "none"}, "notes_on_the_results": {"notes": ["By Löwdin's projections, Al1's p orbital along the axis of Vzz holds 0.71 electrons, and the two across it 0.72 each on average; Al2's p orbital along the axis of Vzz holds 0.75 electrons, and the two across it 0.66 each on average. These counts move charge from anions to cations, so they compare only between sites with like neighbours, and to about 0.03 electron. In our tests an imbalance of under 0.2 electron followed the gradient poorly.", "At Ba1, Ba2, Ga1 and Ga2, a coarser mesh of k-points may change the gradient by up to a quarter, or by 0.04 × 10²¹ V/m² where it is small.", "The remaining notes are on the crystal's structure and ground state.", "The crystal lies 29 meV per atom above another structure of this formula, one from Alexandria in space group P4/nmm."]}, "run_times": {"this_property": ["r²SCAN single point with electric field gradients, 2 runs (6 atoms): 22 s (1,080 k-points) and 53 s (2,400 k-points) on 16 vCPUs (Intel Xeon).", "r²SCAN single point (6 atoms, 540 k-points): 53 s on 4 vCPUs (Intel Xeon).", "Together these used 24 vCPU-minutes."]}}